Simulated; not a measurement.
{"formula": "La2MnGa6", "space_group": "Fm-3m", "property": "orbital make-up of the electronic states", "method": {"name": "r²SCAN, with Löwdin's projections of the states", "program": "our DFT code", "known_error": "In our tests on 61 crystals, our DFT code and VASP agreed within 0.05 eV on a centre and 1 point on a share nine times in ten, but another choice of orbitals often changes a share by 10 to 60% of itself, and typically moves a centre by 0.1 eV, or by 0.3 for an early metal's d and 0.7 for a metal's p."}, "notes": ["Our DFT code projects the states on free atoms' orbitals, made orthogonal by Löwdin's method, and our own script averages over energy, so counts and shares are approximate.", "A shell's centre is the mean energy of the middle 80% of its filled states, over all its element's atoms, and its marks are the means around their 10% and 90% points. Its count includes its share of the bonds, so a formally empty shell has one too.", "Energies are from the Fermi level, and states are counted down to −12 eV, or −17 for La 5d, Ga 4s and Ga 4p. A shell may have gaps between its marks, so its centre is a mean and needn't be a level. Weight in a distant band can pull a mark far out, and the centre too.", "Densities of states are of both spins, and are converged to about 5%, except beside narrow peaks and in dips. Those at the Fermi level are averaged over about 0.1 eV, so beside a steep edge they take in its tail.", "The rest of the states lies in shells that aren't named, such as most elements' outer s, or in no orbital, as between the atoms. Most metals' empty p shells aren't projected on, so their neighbours' counts and shares take in part of that weight.", "The d shell of La is wide enough to take in part of the neighbours' states, so its weight in the filled states and at the Fermi level can be too high.", "The f shell of La is empty in the free atom, so its count is mixed in from other states, and its weight in the filled states and at the Fermi level depends much on the projection.", "The remaining notes are on the crystal's structure and ground state.", "r²SCAN can give a metal moments that are too large, or that the real one lacks, and can choose the wrong order."], "values": {"filled_shells": {"La 5d": {"electrons_per_atom": 2.3, "centre_eV": -2.45, "lower_mark_eV": -6.5, "upper_mark_eV": -0.5}, "La 4f": {"electrons_per_atom": 0.2, "centre_eV": -1.52, "lower_mark_eV": -4.7, "upper_mark_eV": -0.2}, "Mn 3d": {"electrons_per_atom": 5.6, "centre_eV": -2.71, "lower_mark_eV": -3.7, "upper_mark_eV": -0.9}, "Ga 4s": {"electrons_per_atom": 1.1, "centre_eV": -6.03, "lower_mark_eV": -9.5, "upper_mark_eV": -2.8}, "Ga 4p": {"electrons_per_atom": 2.0, "centre_eV": -2.82, "lower_mark_eV": -7.7, "upper_mark_eV": -0.8}}, "states_at_the_fermi_level_per_eV_per_atom": 0.34, "mean_states_per_eV_per_atom_in_ranges_from_the_fermi_level": {"−1.5 to 0 eV": 0.58, "−0.3 to 0 eV": 0.32, "0 to 0.3 eV": 0.29, "0 to 1.5 eV": 0.42}, "shares_at_the_fermi_level_percent": {"Ga 4p": 40, "La 5d": 31, "Mn 3d": 13, "Ga 4s": 6, "La 4f": 6, "the rest": 3}, "states_at_the_fermi_level_per_eV_per_atom_of_its_element": {"La 5d": 0.47, "La 4f": 0.088, "Mn 3d": 0.4, "Ga 4s": 0.031, "Ga 4p": 0.2}}, "structure": {"cell": {"a": 9.03}, "sites": [["La", "8c", 0.25, 0.25, 0.25], ["Mn", "4a", 0, 0, 0], ["Ga", "24e", 0.2877, 0, 0]], "relaxed_in": "r²SCAN", "starting_structure": "a calculated one from the Open Quantum Materials Database"}, "ground_state": {"method": "r²SCAN", "program": "our DFT code", "energy_above_hull_meV_per_atom": 5, "magnetic_order": "ferromagnetic"}, "notes_on_the_results": {"notes": ["Within 1.5 eV of the Fermi level the density of states, per eV and atom and averaged over about 0.1 eV, is highest (0.96) at −1.45 eV. It stays above half of that from −2.33 to −0.68 eV, which reaches beyond those 1.5 eV. Within 1.5 eV of the Fermi level it is lowest (0.28) at +0.20 eV."]}, "run_times": {"this_property": ["Our DFT code, r²SCAN single point with density of states, 2 runs (9 atoms, 13×13×13 k-mesh for the density of states, spin-polarised): 19 s (7×7×7 k-mesh) and 28 s (10×10×10 k-mesh) on 16 vCPUs (AMD EPYC)."]}}